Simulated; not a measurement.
{"formula": "MgSc2Br6", "space_group": "C2/m", "property": "relaxed structure and formation energy", "method": {"name": "r²SCAN+rVV10", "program": "dft", "known_error": "On layered crystals in our tests, it missed measured formation enthalpies by 0.08 eV per atom and volumes by 1.9% on average. Its competing phases and elements may have used any of our builds. Put on one zero, their energies agreed within 0.13 meV per atom in nine of ten, but about one magnetic run in fifty ended in another state."}, "notes": ["The hull is built from a list of measured and predicted phases of these elements, in the same method. Most of those were relaxed by a learned potential and then loosely by DFT, which in a few left the potential's cell as it was.", "In our tests the cohesive energies of 22 transition metals missed by 0.4 eV per atom on average, and a compound carries its elements' errors in proportion.", "A label such as Br1 counts that element's sites, in the structure's order.", "Our list of phases has no other structure of this formula, so none was compared.", "Its gap is called direct or indirect in the zone of the magnetic cell, which is twice as large as the crystal's primitive cell and folds its bands.", "Without a U, the gap in r²SCAN+rVV10 of a compound with moments on an open d shell can be several times too narrow.", "r²SCAN+rVV10 can choose the wrong magnetic order, or give one to a crystal that really has none."], "caution": "Some of these results are doubtful; see the notes after them.", "values": {"formation_energy_eV_per_atom": -1.75, "energy_above_hull_meV_per_atom": 9, "cohesive_energy_eV_per_atom": 3.88, "band_gap_eV": 0.31, "gap_is_direct": false, "least_direct_gap_eV": 0.35, "density_g_per_cm3": 4.12, "volume_Å3_per_atom": 26.55, "magnetic_order": "antiferromagnetic", "kind_of_order_is_decided_in_this_method": false, "net_moment_μB_per_formula_unit": 0.0, "dimensions_of_bonding": 2, "is_polar": false, "nearest_neighbours_Å": {"Mg–Br": 2.65, "Sc–Br": 2.71}, "neighbours": {"Mg": "6 Br (4 at 2.65 and 2 at 2.68 Å) [MgBr₆ octahedron]", "Sc": "6 Br at 2.71 to 2.84 Å and 2 Sc at 3.28 Å [ScBr₆ octahedron, angles 83 to 106°]", "Br1": "1 Mg at 2.68 Å and 2 Sc at 2.75 Å", "Br2": "3 Sc (1 at 2.71 and 2 at 2.74 Å)", "Br3": "2 Mg at 2.65 Å and 1 Sc at 2.84 Å"}, "shortest_distances_of_other_pairs_Å": {"Mg–Mg": 3.75}, "lowest_mixture_of_other_formulas": [{"formula": "ScBr2", "space_group": "R3m", "share_of_atoms": 0.667, "formation_energy_eV_per_atom": -1.782, "structure_is_from": "Alexandria"}, {"formula": "MgBr2", "space_group": "P-3m1", "share_of_atoms": 0.333, "formation_energy_eV_per_atom": -1.71, "structure_is_from": "the Materials Project"}], "energy_above_that_mixture_meV_per_atom": 9}, "structure": {"cell": {"a": 14.5, "b": 3.752, "c": 9.26, "beta": 108.41}, "sites": [["Mg", "2a", 0, 0, 0], ["Sc", "4i", 0.317, 0, 0.639], ["Br", "4i", 0.0367, 0, 0.3028], ["Br", "4i", 0.3172, 0, 0.3462], ["Br", "4i", 0.3654, 0, 0.9616]], "relaxed_in": "r²SCAN+rVV10", "before_relaxation": {"source": "a calculated one from the Alexandria database", "space_group": "C2/m", "cell": {"a": 15.413, "b": 3.796, "c": 10.381, "beta": 115.37}, "sites": [["Mg", "2a", 0, 0, 0], ["Sc", "4i", 0.3179, 0, 0.6403], ["Br", "4i", 0.0368, 0, 0.2801], ["Br", "4i", 0.3163, 0, 0.3765], ["Br", "4i", 0.3659, 0, 0.939]]}}, "notes_on_the_results": {"notes": ["DFT reaches this structure both by itself and after a learned potential has taken the relaxation's first steps. No distortion of lower symmetry was looked for, except any that an order of spins or orbitals brings, so the crystal may be unstable against one.", "Through its 6 Br, Mg shares edges with 2 Mg and 4 Sc. Through its 6 Br, Sc shares edges with 2 Mg and 4 Sc.", "The strongest bonds, judged by their lengths, form layers, and the shortest contact between those is Br–Br at 3.82 Å.", "The formation energy is relative to hcp Mg, hcp Sc (ferromagnetic in r²SCAN+rVV10, unlike the real metal; the moments lower that metal by about 40 meV per Sc atom) and solid Br₂.", "The magnetic order is undecided, since the lowest states are too close to rank with confidence."]}, "run_times": {"relaxation_and_ground_state": ["The learned potential PET-MAD, first guess at the structure, which DFT may not use (9 atoms): 11 s on 4 vCPUs (Intel Xeon).", "r²SCAN+rVV10 single point, 3 runs (9 atoms): from 9 s (96 k-points, light settings) to 13 s (36 k-points, spin-polarised) on 4 vCPUs (Intel Xeon), summing to 34 s.", "r²SCAN+rVV10 single point, 25 runs (spin-polarised): from 4 s (18 atoms, 48 k-points, light settings) to 22 s (9 atoms, 96 k-points, light settings) on 16 vCPUs, summing to 4.1 min.", "r²SCAN+rVV10 relaxation, 5 runs (spin-polarised): from 9 s (9 atoms, 180 k-points, 2 steps) to 25 s (18 atoms, 90 k-points, 2 steps) on 16 vCPUs, summing to 69 s.", "r²SCAN+rVV10 single point with band energies, 3 runs (18 atoms, 90 k-points, spin-polarised): from 9 s (bands at 15 k-points) to 54 s (bands at 90 k-points) on 16 vCPUs, summing to 74 s.", "Together these used 1.8 vCPU-hours."]}}